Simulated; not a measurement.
{"formula": "TiCu3", "space_group": "Pmmn", "property": "electron–phonon coupling and superconductivity", "method": {"name": "Harmonic phonons and their coupling to the electrons by linear response in r²SCAN, without spin–orbit coupling, and then the isotropic Eliashberg equations, with an assumed μ* of 0.13, the conventional value (arXiv:cond-mat/9604124), which we take at the phonons' root mean square energy", "program": "dft", "known_error": "In our tests on 39 superconductors it gave 0.3 to 5.5 times the measured transition temperature, and typically 1.3 times, on 20 its λ was typically 1.5 times the value inferred from experiment, and a few metals that hardly superconduct, or don't, got transitions of up to 12 K."}, "notes": ["The mesh of phonons stands for a supercell 13 Å wide. The electrons' smearing of 0.4 eV, with which the phonons were calculated, can hide a weak charge-density wave. For the sums over the Fermi surface, the phonons and their coupling were interpolated onto a much denser mesh.", "A transition temperature of zero means that none was found down to 0.1 K."], "caution": "Some of these results are doubtful; see the notes after them.", "values": {"electron_phonon_coupling_lambda": 0.34, "lambda_by_the_element_that_moves": {"Ti": 0.09, "Cu": 0.25}, "three_lowest_branches_share_of_lambda_percent": 32, "most_strongly_coupled_share_of_the_zone_that_gives_half_of_lambda_percent": 45, "superconducting_temperature_K": 0.0, "superconducting_temperature_at_other_mu_star_K": {"0.10": 0.24, "0.16": 0}, "superconducting_temperature_anisotropic_K": 0.0, "sommerfeld_coefficient_with_phonon_enhancement_mJ_per_K2_per_mol_of_formula_units": 8.0, "states_of_both_spins_at_fermi_level_per_eV_per_atom": 0.64, "plasma_energy_eV": 3.8, "root_mean_square_fermi_speed_1e6_m_per_s": 0.33, "coupling_weighted_logarithmic_mean_phonon_energy_meV": 17, "coupling_weighted_root_mean_square_phonon_energy_meV": 21, "lambda_times_mean_square_phonon_energy_meV2": 150, "phonon_energy_below_which_half_of_lambda_lies_meV": 18, "highest_phonon_energy_meV": 35}, "structure": {"origin_choice": 2, "cell": {"a": 4.274, "b": 5.375, "c": 4.389}, "sites": [["Ti", "2a", 0.25, 0.25, 0.1598], ["Cu", "2b", 0.25, 0.75, 0.1818], ["Cu", "4e", 0.25, 0.5035, 0.6667]], "relaxed_in": "r²SCAN", "starting_structure": "a calculated one from the Materials Project"}, "ground_state": {"method": "r²SCAN", "program": "dft", "energy_above_hull_meV_per_atom": 7, "magnetic_order": "none"}, "notes_on_the_results": {"notes": ["With an eighth of the points on the mesh for the Fermi surface, λ comes out within 1%. The full mesh's density of states is within 3% of the converged one. The phonons' own mesh wasn't refined. The phonons were calculated directly at none of the wavevectors that would double the primitive cell, so an instability there could be missed."]}, "run_times": {"this_property": ["r²SCAN single point, 2 runs (8 atoms): 7 s (96 k-points) and 24 s (882 k-points) on 4 vCPUs (AMD EPYC).", "r²SCAN relaxation (8 atoms, 360 k-points, 4 steps): 7 s on 16 vCPUs (AMD EPYC).", "r²SCAN DFPT electron–phonon coupling with its ground state, Boltzmann resistivity and Eliashberg equations (8 atoms, 9×9×9 k-mesh, 3×3×3 q-mesh, 20×20×20 fine k- and q-mesh): 16 min on 60 vCPUs (Intel Xeon).", "Together these used 16 vCPU-hours."]}}